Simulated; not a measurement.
{"formula": "Fr2RbAmF6", "space_group": "R-3m", "property": "effective masses", "method": {"name": "r²SCAN without spin–orbit coupling or phonons, as the bare bands' conductivity masses, averaged over each edge's carriers at 300 K", "program": "The DFT code and BoltzTraP2 26.3.1"}, "notes": ["A carrier's mass is the harmonic mean over directions.", "The distance to the next band is the least at one k-point, among the states within 0.1 eV of the edge.", "A density-of-states mass is that of one band with both spins which would hold as many carriers.", "The moments are held in their order, which a real crystal may have lost at 300 K. Another order, even of nearly the same energy, can halve or double a heavy mass.", "Values are capped at 50 mₑ. A heavier mass is only rough, and the interpolation's noise can make it far too light.", "In reality an actinide's 5f bands are much changed by spin–orbit coupling and by correlation, which are left out, so the figures for any edge that is made of them are only a rough guide.", "Coordinates of k are in the reciprocal axes of the conventional cell.", "The remaining notes are on the crystal's structure and ground state.", "Nearly all the compounds of Am and Fr from which the hull is built are copies of like elements' compounds, so a missing competing phase is likelier than usual.", "A partly filled 5f shell has several states in r²SCAN, and a calculation can end in one that is up to 0.1 eV per atom above the lowest, with another gap and another ranking of the magnetic orders. An order of the 5f electrons can distort a crystal far more here than it really does: in our tests it strained a cubic one by 3.5%. In our tests against measurement, r²SCAN bound trivalent americium too weakly, by about 0.8 eV for each Am atom, and tetravalent by 0.4. So it can make americium divalent where it really isn't.", "The ground state's moments on americium are the spins alone, without the orbital moments that spin–orbit coupling brings. In trivalent americium, the usual kind, the orbital moment cancels the spin, so americium may really have no moment.", "r²SCAN puts the filled 5f levels of americium too high and the empty ones too low, so the real gap may be much wider than r²SCAN's, as it was by 1.5 to 2 eV in our tests of three dioxides.", "With spin–orbit coupling a gap in r²SCAN is usually too narrow, so it needn't be nearer the real one than the gap without.", "r²SCAN can choose the wrong magnetic order, or give one to a crystal that really has none."], "caution": "Some of these results are doubtful; see the notes after them.", "values": {"electron_mass_mₑ": "over 50", "electron_masses_by_direction_mₑ": {"in the ab plane": "over 50", "along c": "over 50"}, "electron_density_of_states_mass_mₑ": 17, "effective_density_of_conduction_states_at_300_K_per_cm3": 1.8e+21, "conduction_bottom_at": "zone-boundary point k = (0, 0, 1.5)", "distance_to_the_next_conduction_band_of_its_spin_eV": 1.28, "distance_to_the_conduction_bottom_of_the_other_spin_eV": 1.42, "hole_mass_mₑ": "over 50", "hole_masses_by_direction_mₑ": {"in the ab plane": "over 50", "along c": "over 50"}, "hole_density_of_states_mass_mₑ": 33, "effective_density_of_valence_states_at_300_K_per_cm3": 4.7e+21, "valence_top_at": "Γ", "distance_to_the_next_valence_band_of_its_spin_eV": 0.0, "distance_to_the_valence_top_of_the_other_spin_eV": "over 3"}, "structure": {"cell": {"a": 6.945, "c": 17.5}, "sites": [["Fr", "6c", 0, 0, 0.238], ["Rb", "3a", 0, 0, 0], ["Am", "3b", 0, 0, 0.5], ["F", "18h", 0.1598, 0.8402, 0.5694]], "relaxed_in": "r²SCAN", "starting_structure": "a guess, made by putting other elements into another crystal's structure, with its cell estimated from like compounds, by learned potentials and a fit to DFT's volumes"}, "ground_state": {"method": "r²SCAN", "program": "dft", "energy_above_hull_meV_per_atom": 15, "magnetic_order": "ferromagnetic", "kind_of_order_is_decided_in_this_method": false}, "notes_on_the_results": {"notes": ["Electrons, whose edge lies at the zone-boundary point k = (0, 0, 1.5): 140 mₑ in the ab plane and 130 along c, with a harmonic mean of 140. Their density-of-states mass, that of one band with both spins which would hold as many carriers as all their valleys do, is 17.2 mₑ. At the edge's own wavevector, the next band of its spin lies 3.21 eV higher. Among the states within 0.1 eV of the edge, that vertical distance falls to about 1.28 eV. The other spin's edge lies about 1.42 eV higher.", "Holes, whose edge lies at Γ: 190 mₑ in the ab plane and 200 along c, with a harmonic mean of 190. Their density-of-states mass, that of one band with both spins which would hold as many carriers as all their valleys do, is 32.9 mₑ. Two bands of one spin meet at the edge, to within 5 meV. The other spin's edge lies about 4.09 eV lower.", "The gap of these bands, 0.92 eV, is well under HSE06's, 3.72, so their edges may be other states than the real ones, or have other shapes.", "The remaining notes are on the crystal's structure and ground state.", "The crystal's relaxation began in space group Fm-3m with 10 atoms in the primitive cell, and didn't keep that symmetry.", "The magnetic order is undecided, since the lowest states are too close to rank with confidence."], "on_the_method": {"known_error": "We have no test on magnets or on bands as narrow as its electrons' and holes', whose masses depend strongly on the functional, and whose real carriers often hop as small polarons."}}, "run_times": {"this_property": ["r²SCAN single point with band energies, 4 runs (10 atoms, 196 k-points, spin-polarised): from 24 s (bands at 40 k-points) to 93 s (bands at 320 k-points) on 16 vCPUs (Intel Xeon), summing to 3.6 min.", "BoltzTraP2, band interpolation and Boltzmann transport (10 atoms, 4 bands, 32 irreducible k-points): 4 s on 4 vCPUs (Intel Xeon).", "Together these used 57 vCPU-minutes."]}}